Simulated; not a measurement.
{"formula": "CuNiS2", "space_group": "I-42d", "property": "plasma frequency and Fermi velocity", "method": {"name": "r²SCAN", "program": "The DFT code and BoltzTraP2 26.3.1", "known_error": "In our tests on 28 metals, its plasma frequencies missed the measured ones by 13% in the median and were mostly too high, most of all in the magnets Fe and FeSn, at 1.7 and 2.6 times the measured."}, "notes": ["BoltzTraP2 interpolated the bands from 231 irreducible k-points. The sums over the Fermi surface are at 300 K, without spin–orbit coupling. The plasma frequency is Drude's, unscreened. All electrons are taken to have one mean free path λ, which isn't calculated. Correlations that make electrons heavier are left out.", "These are the figures of the magnetic order that is given, and can change much with that order.", "The remaining notes are on the crystal's structure and ground state.", "Without a U, r²SCAN can turn an insulating sulfide or selenide with moments into a metal, as r²SCAN did GaV₄S₈ in our tests, though most such metals had no gap in HSE06 either.", "r²SCAN can give a metal moments that are too large, or that the real one lacks, and can choose the wrong order."], "caution": "The crystal's structure or ground state is in some doubt; see the notes after the results.", "values": {"plasma_frequency_eV": 1.97, "rms_fermi_velocity_1e5_m_per_s": 1.98, "resistivity_times_mean_free_path_1e-16_ohm_m2": 26.8, "lowest_plasma_frequency_eV": 1.67, "highest_plasma_frequency_eV": 2.1, "resistivity_times_mean_free_path_along_best_axis_1e-16_ohm_m2": 24.3, "resistivity_times_mean_free_path_along_worst_axis_1e-16_ohm_m2": 34.0}, "structure": {"cell": {"a": 5.188, "c": 10.032}, "sites": [["Cu", "4a", 0, 0, 0], ["Ni", "4b", 0, 0, 0.5], ["S", "8d", 0.2616, 0.25, 0.125]], "relaxed_in": "r²SCAN", "starting_structure": "a calculated one from the Alexandria database"}, "ground_state": {"method": "r²SCAN", "program": "dft", "energy_above_hull_meV_per_atom": 29, "magnetic_order": "antiferromagnetic"}, "notes_on_the_results": {"notes": ["The plasma frequency is 2.10 eV in the ab plane and 1.67 along c, with a root mean square of 1.97. On their own k-mesh, these sums have 0.64 states per eV and atom at the Fermi level.", "The resistivity times λ is 24.3 × 10⁻¹⁶ Ω m² in the ab plane and 34.0 along c, with a harmonic mean of 26.8.", "The remaining notes are on the crystal's structure and ground state.", "Another structure of this formula, one from Alexandria in space group Cmc2_1, lies 9 meV per atom below the crystal."]}, "run_times": {"this_property": ["r²SCAN single point with band energies, 3 runs (8 atoms, 10×10×10 k-mesh, spin-polarised): from 47 s (bands at 92 k-points) to 65 s (bands at 320 k-points) on 16 vCPUs (Intel Xeon), summing to 2.7 min.", "BoltzTraP2, band interpolation and Boltzmann transport, 2 runs (8 atoms, 14 bands): 5 s (92 irreducible k-points) and 5 s (231 irreducible k-points) on 4 vCPUs (Intel Xeon).", "Together these used 44 vCPU-minutes."]}}